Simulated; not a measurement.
{"formula": "In3SiF7", "space_group": "Cm", "property": "band gap", "method": {"name": "HSE06, without phonons or spin–orbit coupling, but for the values that name the coupling", "program": "dft", "known_error": "In our tests on 31 oxides and halides of Zn, Cd, Ga, In, Ge, Sn or Sb, HSE06's gap was nearly always narrower than the measured one, by 0.55 eV on average."}, "notes": ["HSE06's band edges were sought on its k-mesh, at points where the ground state's bands lie at or near their edges, and where its own levels pointed to a narrower gap. So a place that symmetry doesn't fix is usually taken from those bands, and is only rough.", "Coordinates of k are in the reciprocal axes of the conventional cell."], "values": {"band_gap_eV": 2.58, "gap_type": "indirect", "valence_top_at": "near k = (0.32, 0.44, −0.02)", "conduction_bottom_at": "near k = (0.99, 0, −0.32)", "least_direct_gap_eV": 3.2, "least_direct_gap_at": "near k = (0, 0.62, 0)", "band_gap_with_spin_orbit_eV": 2.56}, "structure": {"cell": {"a": 7.763, "b": 7.684, "c": 6.874, "beta": 116.73}, "sites": [["In", "2a", 0, 0, 0], ["In", "4b", 0.0281, 0.2422, 0.5516], ["Si", "2a", 0.5291, 0, 0.1073], ["F", "2a", 0.0543, 0, 0.3566], ["F", "2a", 0.3946, 0, 0.2496], ["F", "2a", 0.6687, 0, 0.9796], ["F", "4b", 0.1719, 0.3427, 0.2835], ["F", "4b", 0.3864, 0.1563, 0.9444]], "relaxed_in": "r²SCAN+rVV10", "starting_structure": "a calculated one from the Alexandria database"}, "ground_state": {"method": "r²SCAN+rVV10", "program": "dft", "energy_above_hull_meV_per_atom": 32, "band_gap_eV": 2.12, "magnetic_order": "none"}, "notes_on_the_results": {"notes": ["The gap with spin–orbit coupling is HSE06's, less the 0.02 eV that the coupling takes from the gap in r²SCAN on this structure."]}, "run_times": {"this_property": ["HSE06 single point with band energies (11 atoms, 45 k-points, bands at 10 k-points): 30 s on 16 vCPUs (AMD EPYC).", "r²SCAN single point, 2 runs (11 atoms): 8 s (45 k-points) and 19 s (210 k-points) on 4 vCPUs (AMD EPYC).", "r²SCAN single point with band energies (11 atoms, 45 k-points, bands at 110 k-points): 8 s on 16 vCPUs (AMD EPYC).", "r²SCAN single point with band energies, 2 runs (11 atoms, 45 k-points): 14 s (bands at 30 k-points) and 17 s (bands at 50 k-points) on 4 vCPUs (AMD EPYC).", "r²SCAN+SOC single point with band energies (11 atoms, 45 k-points, with a search for the band edges over many further k-points): 26 s on 16 vCPUs (AMD EPYC).", "Together these used 21 vCPU-minutes.", "Of these, the runs added for a study of the band edges with spin–orbit coupling (methods run: r²SCAN, r²SCAN+SOC) used 13 vCPU-minutes.", "A calculation may also rest on runs that weren't added for it."]}}